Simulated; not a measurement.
{"formula": "Ba3Si6O12N2", "space_group": "P-3", "property": "infrared spectrum", "method": {"name": "r²SCAN, from the harmonic vibrations at Γ and the Born charges", "program": "dft", "known_error": "In our tests of r²SCAN on 200 measured infrared and Raman lines of 41 crystals, half of the frequencies were within 1.6% and nine in ten within 7%, soft ones worst, but no intensity was compared with a measurement."}, "notes": ["By symmetry, the optical modes are 11Ag + 11Eg, seen in Raman spectra alone; and 11Au + 11Eu, seen in infrared spectra alone.", "The lines are at their harmonic, transverse frequencies. Stability away from Γ wasn't calculated. Only some are described one by one, mostly the strongest. Intensities are areas, averaged over directions and for a mole of the formula as it's written. A relative one has the largest as 100. Brackets give the direction of the field that is absorbed. Only the main shares of the kinetic energy are given. A line with no motion named may still stretch bonds.", "The remaining notes are on the crystal's structure and ground state.", "The gap in r²SCAN is typically 20 to 30% too narrow, by our tests."], "structure": {"cell": {"a": 7.521, "c": 6.487}, "sites": [["Ba", "1a", 0, 0, 0], ["Ba", "2d", "1/3", "2/3", 0.102], ["Si", "6g", 0.1713, 0.4068, 0.6103], ["O", "6g", 0.0154, 0.3178, 0.4101], ["O", "6g", 0.0615, 0.3607, 0.8284], ["N", "2d", "1/3", "2/3", 0.5648]], "relaxed_in": "r²SCAN", "starting_structure": "a calculated one from the Materials Project"}, "values": {"infrared_active_lines": 22, "strongest_line_cm-1": 905, "its_intensity_km_per_mol": 6804, "total_intensity_km_per_mol": 17237, "highest_polar_longitudinal_frequency_cm-1": 1129, "lines": [{"frequency_cm-1": 71, "symmetry": "Au (∥ c)", "relative_intensity": 0, "raman_active": false, "kinetic_energy": "Ba 94%"}, {"frequency_cm-1": 358, "symmetry": "Eu (⊥ c)", "relative_intensity": 9, "raman_active": false, "kinetic_energy": "O 63%, Si 37%"}, {"frequency_cm-1": 378, "symmetry": "Eu (⊥ c)", "relative_intensity": 17, "raman_active": false, "kinetic_energy": "O 73%, Si 26%"}, {"frequency_cm-1": 481, "symmetry": "Eu (⊥ c)", "relative_intensity": 19, "raman_active": false, "kinetic_energy": "O 60%, Si 35%"}, {"frequency_cm-1": 751, "symmetry": "Au (∥ c)", "relative_intensity": 10, "raman_active": false, "kinetic_energy": "Si 59%, O 36%", "motion": "stretches Si–O"}, {"frequency_cm-1": 905, "symmetry": "Eu (⊥ c)", "relative_intensity": 100, "raman_active": false, "kinetic_energy": "N 52%, O 24%, Si 24%", "motion": "stretches Si–O"}, {"frequency_cm-1": 1002, "symmetry": "Eu (⊥ c)", "relative_intensity": 13, "raman_active": false, "kinetic_energy": "O 60%, Si 23%, N 17%", "motion": "stretches Si–O"}, {"frequency_cm-1": 1003, "symmetry": "Au (∥ c)", "relative_intensity": 38, "raman_active": false, "kinetic_energy": "O 58%, Si 42%", "motion": "stretches Si–O"}, {"frequency_cm-1": 1017, "symmetry": "Eu (⊥ c)", "relative_intensity": 7, "raman_active": false, "kinetic_energy": "O 51%, Si 37%", "motion": "stretches Si–O"}, {"frequency_cm-1": 1057, "symmetry": "Au (∥ c)", "relative_intensity": 17, "raman_active": false, "kinetic_energy": "O 77%, Si 23%", "motion": "stretches Si–O"}], "all_absorbing_lines_cm-1": [71, 86, 106, 144, 171, 200, 223, 279, 297, 358, 378, 442, 481, 514, 614, 666, 751, 905, 1002, 1003, 1017, 1057], "their_relative_intensities": [0, 7, 1, 6, 0, 1, 0, 4, 1, 9, 17, 0, 19, 2, 0, 0, 10, 100, 13, 38, 7, 17]}, "ground_state": {"method": "r²SCAN", "program": "dft", "energy_above_hull_meV_per_atom": 0, "magnetic_order": "none"}, "notes_on_the_results": {"notes": ["The Born charges, as means over directions and each element's atoms, are 2.69 for Ba, 3.14 for Si, −1.87 for O and −2.23 for N."]}, "run_times": {"this_property": ["r²SCAN DFPT Γ-point phonons, permittivity and Born charges with their ground state (23 atoms, 36 k-points): 6.2 min on 16 vCPUs (Intel Xeon)."]}}